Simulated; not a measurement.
{"formula": "Bi3TaO7", "space_group": "C222_1", "property": "Seebeck coefficient against doping and temperature", "of": {"carriers": "electrons"}, "method": {"name": "Boltzmann equation at a constant relaxation time, on r²SCAN's bands with spin–orbit coupling", "program": "The DFT code and BoltzTraP2 26.3.1", "known_error": "In our only tests with gaps over 1 eV in r²SCAN, on three oxides and TiCoSb, whose gaps reach 2.2 eV, it fell short of all 14 measured coefficients, typically by a third."}, "notes": ["BoltzTraP2 interpolated the bands from 188 k-points that symmetry leaves distinct, and misses further points near the edges by about 1 meV.", "Each mass is that of one parabolic band with as many electrons and the same conductivity or Seebeck coefficient.", "The values without an axis are for grains of all orientations side by side.", "While one sign of carrier conducts, the coefficient depends on how the relaxation time changes with energy, and not on its length. The second set of values has scattering in proportion to the density of states, which in doped crystals missed measurements by more, nearly always falling short, and sometimes had the wrong sign.", "The highest power factor is sought among the dopings of 10¹⁷ to 10²¹ per cm³ that give the coefficient the carriers' own sign, and leave the Fermi level within 0.5 eV of the gap.", "Doping only moves the Fermi level in the static crystal's bands, which is crude at 10²¹ per cm³. Phonon drag and polarons are left out, and whether the crystal can be so doped or so heated isn't calculated.", "The remaining notes are on the crystal's structure and ground state.", "With spin–orbit coupling a gap in r²SCAN is usually too narrow, so it needn't be nearer the real one than the gap without."], "caution": "The crystal's structure or ground state is in some doubt; see the notes after the results.", "values": {"net_doping_per_cm3": [1e+18, 1e+19, 1e+20, 1e+21], "seebeck_coefficient_microvolt_per_K": {"300 K": [-630, -433, -245, -86], "600 K": [-716, -518, -321, -130], "900 K": [-751, -553, -354, -158]}, "seebeck_coefficient_with_scattering_by_density_of_states_microvolt_per_K": {"300 K": [-546, -350, -169, -64], "600 K": [-663, -466, -272, -108], "900 K": [-718, -519, -323, -138]}, "seebeck_coefficient_by_axis_microvolt_per_K": {"a": {"300 K": [-619, -422, -232, -76], "600 K": [-704, -505, -308, -120], "900 K": [-742, -544, -346, -151]}, "b": {"300 K": [-615, -417, -228, -76], "600 K": [-703, -505, -308, -122], "900 K": [-742, -544, -346, -152]}, "c": {"300 K": [-671, -474, -288, -104], "600 K": [-744, -546, -347, -146], "900 K": [-767, -569, -370, -167]}}, "conductivity_over_relaxation_time_1e18_per_ohm_m_s": {"300 K": [0.016, 0.16, 1.5, 13], "600 K": [0.013, 0.13, 1.2, 11], "900 K": [0.011, 0.11, 1.1, 9.5]}, "conductivity_over_relaxation_time_by_axis_1e18_per_ohm_m_s": {"a": {"300 K": [0.019, 0.19, 1.8, 13], "600 K": [0.014, 0.14, 1.4, 11], "900 K": [0.011, 0.11, 1.1, 9.5]}, "b": {"300 K": [0.017, 0.17, 1.6, 11], "600 K": [0.012, 0.12, 1.2, 9.5], "900 K": [0.0096, 0.096, 0.94, 8.2]}, "c": {"300 K": [0.011, 0.11, 1.1, 14], "600 K": [0.012, 0.12, 1.2, 12], "900 K": [0.011, 0.11, 1.1, 11]}}, "fermi_level_above_the_conduction_band_bottom_eV": {"300 K": [-0.12, -0.06, 0.0, 0.1], "600 K": [-0.31, -0.19, -0.07, 0.08], "900 K": [-0.51, -0.33, -0.15, 0.05]}, "conductivity_mass_in_electron_masses": {"300 K": [1.8, 1.8, 1.9, 2.2], "600 K": [2.2, 2.2, 2.3, 2.6], "900 K": [2.6, 2.6, 2.7, 3.0]}, "seebeck_mass_in_electron_masses": {"300 K": [2.9, 2.9, 3.0, 3.0], "600 K": [2.8, 2.8, 2.8, 2.5], "900 K": [2.5, 2.4, 2.4, 2.2]}, "highest_power_factor_over_relaxation_time_1e10_W_per_m_K2_s": {"300 K": 12, "600 K": 21, "900 K": 24}, "doping_at_that_power_factor_per_cm3": {"300 K": 4e+20, "600 K": 6e+20, "900 K": 7e+20}, "seebeck_coefficient_at_that_power_factor_microvolt_per_K": {"300 K": -143, "600 K": -177, "900 K": -187}, "gap_of_these_bands_eV": 2.35}, "structure": {"cell": {"a": 7.876, "b": 10.931, "c": 7.608}, "sites": [["Bi", "4a", 0.0475, 0, 0], ["Bi", "8c", 0.2388, 0.2553, 0.7573], ["Ta", "4a", 0.5052, 0, 0], ["O", "4b", 0, 0.1354, 0.25], ["O", "4b", 0, 0.5527, 0.25], ["O", "4b", 0, 0.863, 0.25], ["O", "8c", 0.161, 0.3701, 0.0518], ["O", "8c", 0.2027, 0.3855, 0.4612]], "relaxed_in": "r²SCAN", "starting_structure": "a calculated one from the Alexandria database"}, "ground_state": {"method": "r²SCAN", "program": "dft", "energy_above_hull_meV_per_atom": 20, "magnetic_order": "none"}, "notes_on_the_results": {"notes": ["The bands have a gap of 2.35 eV, against a gap of 2.76 eV without spin–orbit coupling.", "Within 0.3 eV of their bottom, the conduction bands have minima at a point near k = (0.43, 0, 0.21) (4 valleys, in one spin–orbit branch), at a point near k = (0.33, 0, 0) (2 valleys, in one spin–orbit branch, 0.05 eV higher), at the zone-boundary point k = (0, 1, 0) (one valley, 0.06 eV higher), at a point near k = (0.48, 0.02, 0.44) (4 valleys, in one spin–orbit branch, 0.23 eV higher) and further off at other points. Here k is in the reciprocal axes of the conventional cell. Valleys with a barrier of under 15 meV between them count as one. Where the coupling parts the spins, a valley that is named for a point may lie beside it.", "The remaining notes are on the crystal's structure and ground state.", "The crystal lies 20 meV per atom above another structure of this formula, one built by analogy with a form of Gd₃TaO₇, in space group P-1.", "Without spin–orbit coupling, a wide gap in r²SCAN of an oxide of Bi is typically within about 10% of the measured edge of absorption."]}, "run_times": {"this_property": ["r²SCAN+SOC single point with band energies, 3 runs (22 atoms, 36 k-points): from 48 s (bands at 42 k-points) to 3.2 min (bands at 154 k-points) on 16 vCPUs (Intel Xeon), summing to 5.8 min.", "BoltzTraP2, band interpolation and Boltzmann transport (22 atoms, 24 bands, 188 irreducible k-points): 6 s on 4 vCPUs (AMD EPYC).", "BoltzTraP2, band interpolation and search for valleys (22 atoms, 24 bands, 188 irreducible k-points): 3 s on 4 vCPUs (AMD EPYC).", "Together these used 94 vCPU-minutes."]}}